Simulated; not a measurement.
{"formula": "MgHgZn2Se4", "space_group": "I-42m", "property": "second-order optical susceptibility", "method": {"name": "r²SCAN perturbation theory to third order, for the electrons at low frequency with the ions held, on the structure from r²SCAN+rVV10", "program": "The DFT code, with our own scripts for the figures over directions", "known_error": "In our tests on CdTe, ZnGeP₂, GaAs and ZnO, whose gaps in r²SCAN are under 1.5 eV, the largest entries were 1.2, 1.2, 1.35 and 3.2 times those measured with infrared light (ZnO's by Zu et al., arXiv:2304.14532), and a smaller entry was far rougher."}, "notes": ["The response has local fields but no excitons, and keeps r²SCAN's own gap, which is about 1.5 eV on its k-mesh, though a mesh can miss the band edges.", "d is half of χ⁽²⁾, in Voigt's notation with x, y and z along a, b and c. Symmetry, and Kleinman's at low frequency, gives the entries that aren't listed, and all change sign in the inverted crystal.", "A powder's d is Kurtz and Perry's root mean square over orientations, which ignores phase matching. The largest d is a size, without its sign.", "A direction in square brackets is a lattice vector's.", "The tests that give the known error had no compound of Hg.", "The values leave out spin–orbit coupling.", "The remaining notes are on the crystal's structure and ground state.", "The gap in r²SCAN+rVV10 is typically 20 to 30% too narrow, by our tests.", "With spin–orbit coupling a gap in r²SCAN+rVV10 is usually too narrow, so it needn't be nearer the real one than the gap without."], "values": {"powder_d_pm_per_V": 27.3, "largest_d_with_pump_and_harmonic_polarised_alike_pm_per_V": 37.3, "light_polarised_for_that_d": "along [221]", "d_pm_per_V": {"d14": 32.3}, "refractive_indices_for_light_polarised": {"across c": 2.544, "along c": 2.558}, "miller_ratio_pm_per_V": 0.165}, "structure": {"cell": {"a": 5.789, "c": 11.845}, "sites": [["Mg", "2a", 0, 0, 0], ["Hg", "2b", 0, 0, 0.5], ["Zn", "4d", 0, 0.5, 0.25], ["Se", "8i", 0.2421, 0.2421, 0.1352]], "relaxed_in": "r²SCAN+rVV10", "starting_structure": "a calculated one from the Alexandria database"}, "ground_state": {"method": "r²SCAN+rVV10", "program": "dft", "energy_above_hull_meV_per_atom": 29, "magnetic_order": "none"}, "notes_on_the_results": {"notes": ["Miller's ratio is the powder's d over the cube of the mean linear susceptibility. The run bounds its own numerical error at 0.02 pm/V in an entry of d."]}, "run_times": {"this_property": ["r²SCAN DFPT Raman tensors and χ⁽²⁾ with their ground state (8 atoms, 4×4×4 k-mesh, 8×8×8 k-mesh for the density and further k-points of its own for the field's response): 8.9 min on 16 vCPUs (AMD EPYC)."]}}